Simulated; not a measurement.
{"formula": "CrV2S4", "space_group": "C2/m", "property": "vacancy", "of": {"defect": "V vacancy", "ends_as": "Cr on V's site beside a vacancy of Cr", "charge": 0}, "method": {"name": "r²SCAN supercell, relaxed in a fixed cell", "program": "dft", "known_error": "In 25 pure metals the vacancy's energy was 0.3 eV from the measured one on average and up to 1.1 eV off; no alloy or metallic compound was checked, and of magnetic compounds only two oxides, whose O vacancies were 0.3 and 0.9 eV too high."}, "notes": ["It is in an antiferromagnetic supercell of 70 atoms that repeats every 10.6 Å.", "In the compound the chemical potential of V is at most its element's, and wherever it is lower, the vacancy costs less by as much.", "The remaining notes are on the crystal's structure and ground state.", "r²SCAN can give a metal moments that are too large, or that the real one lacks, and can choose the wrong order."], "caution": "The crystal's structure or ground state is in some doubt; see the notes after the results.", "values": {"formation_energy_with_its_atom_put_in_its_element_eV": 2.9, "the_same_with_no_atom_moved_eV": 3.45, "element_as": "bcc V (space group Im-3m)", "change_of_net_moment_muB": 2.6}, "structure": {"cell": {"a": 12.551, "b": 3.399, "c": 6.001, "beta": 116.35}, "sites": [["Cr", "2a", 0, 0, 0], ["V", "4i", 0.2615, 0, 0.2997], ["S", "4i", 0.1137, 0, 0.4436], ["S", "4i", 0.3672, 0, 0.0262]], "relaxed_in": "r²SCAN", "starting_structure": "a calculated one from the Materials Project"}, "ground_state": {"method": "r²SCAN", "program": "dft", "energy_above_hull_meV_per_atom": 16, "magnetic_order": "antiferromagnetic"}, "notes_on_the_results": {"notes": ["Relaxing moves the nearest atoms: 6 S by 0.04 Å inwards on average. One Cr atom moves into the empty site and leaves its own, so the defect is an antisite beside a vacancy of Cr. The distances that shorten by 0.4 Å or more, to under 3.6 Å, are 2 Cr–S from 4.81 to 2.40 Å, 1 Cr–S from 4.54 to 2.50 Å, 2 Cr–V from 4.28 to 3.12 Å and 2 Cr–V from 4.51 to 3.42 Å.", "A learned potential (PET-OMat) gave DFT its first guess, and found no other low minimum by pushing the atoms around this vacancy. The potential also relaxed nearby atoms of other elements into the empty site. Only its lowest result was a further starting structure for DFT, with one Cr moved in from 3.0 Å away. That led to the lowest form. No run began with a new bond between the anions around the site that the Cr left, which might lower the form with the moved Cr. A form with the site still empty could persist behind a barrier, which wasn't calculated. Such a search can miss a still lower form. Also relaxed: the same site from its first guess, 0.23 eV higher (its largest move is Cr's 0.11 Å).", "The remaining notes are on the crystal's structure and ground state.", "In its magnetic order, a distortion strains the crystal by up to 0.5% and shifts atoms by up to 0.02 Å, which is averaged out in the structure that is given.", "The ground state's bands, in r²SCAN, touch or overlap only slightly, and that functional can close a real gap."]}, "run_times": {"this_property": ["The learned potential PET-OMat, relaxations of a supercell with a vacancy (69 atoms, 1 defect position): 47 s on 16 vCPUs (Intel Xeon).", "r²SCAN relaxation in a fixed cell (69 atoms, 18 k-points, spin-polarised, 5 steps): 5.2 min on 16 vCPUs (Intel Xeon).", "r²SCAN single point, 4 runs (spin-polarised): from 13 s (14 atoms, 90 k-points) to 19 min (69 atoms, 150 k-points) on 16 vCPUs (Intel Xeon), summing to 23 min.", "r²SCAN relaxation in a fixed cell, 3 runs (18 k-points, spin-polarised, 5 steps): from 2.2 min (70 atoms) to 5.6 min (69 atoms) on 16 vCPUs (Intel Xeon), summing to 11 min.", "r²SCAN single point, 2 runs (69 atoms, 18 k-points, spin-polarised): 2.6 to 5.4 min each on 16 vCPUs (Intel Xeon).", "r²SCAN single point (69 atoms, 150 k-points, spin-polarised): 9.4 min on 32 vCPUs (Intel Xeon).", "Together these used 18 vCPU-hours.", "Its runs, timed or not, include those on the perfect crystal, but not any shared ones behind its element's energy.", "Besides those, the learned potential PET-OMat, relaxations with an atom of another element moved into the empty site: 6 min on 16 vCPUs (AMD EPYC), for 64 vacancies at once."]}}